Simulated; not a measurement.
{"formula": "Li6Pb2O7", "space_group": "P-1", "property": "orbital make-up of the electronic states", "method": {"name": "r²SCAN, with Löwdin's projections of the states", "program": "our DFT code", "known_error": "In our tests on 61 crystals, our DFT code and VASP agreed within 0.05 eV on a centre and 1 point on a share nine times in ten, but another choice of orbitals often changes a share by 10 to 60% of itself, and typically moves a centre by 0.1 eV, or by 0.3 for an early metal's d and 0.7 for a metal's p."}, "notes": ["Our DFT code projects the states on free atoms' orbitals, made orthogonal by Löwdin's method, and our own script averages over energy, so counts and shares are approximate.", "A shell's centre is the mean energy of the middle 80% of its filled states, over all its element's atoms, and its marks are the means around their 10% and 90% points. Its count includes its share of the bonds, so a formally empty shell has one too.", "What a shell has below the lowest energy that is counted, as in the 2s bands of N, O and F, is left out, so its count can be short.", "Energies are from the valence-band top, and states are counted down to −12 eV, or −17 for Pb 6s. A shell may have gaps between its marks, so its centre is a mean and needn't be a level. Weight in a distant band can pull a mark far out, and the centre too.", "The shares of the highest filled and the lowest empty state are means over any states that are degenerate with them. Those within 0.3 eV can differ, since a flatter band nearby can outweigh that state.", "The rest of the states lies in shells that aren't named, such as most elements' outer s, or in no orbital, as between the atoms. At the lowest empty state it is so large that the named shells are a poor description. Most metals' empty p shells aren't projected on, so their neighbours' counts and shares take in part of that weight.", "These states are calculated without spin–orbit coupling, which would split Pb 6p.", "The remaining notes are on the crystal's structure and ground state.", "The gap in r²SCAN is typically 20 to 30% too narrow, by our tests."], "structure": {"cell": {"a": 5.569, "b": 5.499, "c": 6.112, "alpha": 67.2, "beta": 85.45, "gamma": 81.47}, "sites": [["Li", "2i", 0.123, 0.3756, 0.6782], ["Li", "2i", 0.138, 0.2499, 0.1641], ["Li", "2i", 0.4829, 0.7627, 0.5786], ["Pb", "2i", 0.3492, 0.7466, 0.0694], ["O", "1a", 0, 0, 0], ["O", "2i", 0.2078, 0.4482, 0.3572], ["O", "2i", 0.2874, 0.5254, 0.8519], ["O", "2i", 0.4616, -0.0084, 0.2438]], "relaxed_in": "r²SCAN", "starting_structure": "a calculated one from the Open Quantum Materials Database"}, "values": {"filled_shells": {"Pb 6s": {"electrons_per_atom": 0.9, "centre_eV": -6.52, "lower_mark_eV": -7.2, "upper_mark_eV": -5.8}, "Pb 6p": {"electrons_per_atom": 0.9, "centre_eV": -2.98, "lower_mark_eV": -3.8, "upper_mark_eV": -1.6}, "O 2p": {"electrons_per_atom": 5.1, "centre_eV": -1.41, "lower_mark_eV": -3.8, "upper_mark_eV": -0.3}}, "shares_within_0.3_eV_of_the_valence_band_top_percent": {"O 2p": 97, "the rest": 3}, "shares_within_0.3_eV_of_the_conduction_band_bottom_percent": {"O 2p": 40, "Pb 6s": 19, "Pb 6p": 2, "the rest": 39}, "shares_of_the_highest_filled_state_percent": {"O 2p": 97, "the rest": 3}, "shares_of_the_lowest_empty_state_percent": {"O 2p": 36, "Pb 6s": 18, "Pb 6p": 2, "the rest": 44}}, "ground_state": {"method": "r²SCAN", "program": "our DFT code", "energy_above_hull_meV_per_atom": 16, "magnetic_order": "none"}, "run_times": {"this_property": ["Our DFT code, r²SCAN single point with density of states (15 atoms, 5×5×5 k-mesh, 1,100-point k-mesh for the density of states): 42 s on 16 vCPUs (Intel Xeon)."]}}